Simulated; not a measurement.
{"material": "amorphous Ge₃₉Se₆₁", "family": "infrared chalcogenide glasses", "design": {"base": "Ge", "second": "Se", "second_percent": 61, "third": null, "third_percent": 0, "fourth": null, "fourth_percent": 0}, "nominal_atomic_percent": {"Ge": 39.0, "Se": 61.0}, "method": "One cell of this glass, which learned potentials quenched from the melt and DFT then relaxed. One cell's values scatter about the glass's. The melts were cooled under a load, which was chosen to bring six trial glasses near their measured densities. So fast a quench leaves more disorder than a real glass has, and the composition may really crystallise or unmix. VASP then calculated the cells in r²SCAN+rVV10 at one k-point, without spin. A cell counts as relaxed if no force is over 0.15 eV/Å. A learned potential proposes how the ions follow a strain or a field, and directions in which it slides are pinned. That can leave one cell's modulus a fifth too high. The moduli are Voigt's averages, an upper bound. Neighbours are counted within 0.4 Å of the sum of their covalent radii but not across four-membered rings, and their means are over the atoms. The mean bond length averages each kind of bond's median. The formation energy is from the elements' crystals and molecules, whose runs had their own cutoff and k-meshes, with no correction. The electrons' responses are plain r²SCAN's. The spectrum is of independent electrons on a finer mesh, with the empty bands raised by HSE06's shift. Tauc's line is fitted where α is 100,000 to 400,000 per cm. The index is at 1550 nm, from that spectrum alone. The index leaves out the defects' absorption, below the Tauc gap or under 0.25 eV in r²SCAN. A nearly gapless cell's index can be a fifth from the others'.", "check_against_measurements": {"summary": "Against measurements on chalcogenide films and glasses, this method's mean error, and its root-mean-square error in a change, were: density 3% low and 4% (32 cases, and 1 with no value); Young's modulus 14% low and 20% (32 cases); index 7% high and 11% (18 cases); dielectric constant κ 4% high and 24% (8 cases, and 2 with no value); Tauc gap 22% low and 29% (27 cases). Over amorphous materials of all sorts, they were 1% high and 2% for 50 bond lengths, and 1% high and 13% for 53 coordination numbers. Between like materials the Tauc gap did no better than predicting no change. There were too few cases to judge dielectric constant κ. No formation energy or thermal conductivity was compared.", "properties": {"density": {"bar": "met", "least_change_taken_as_resolved": "10%"}, "Young's modulus": {"bar": "missed, with an error in a change of 20%, against a bar of 13% and 44% for predicting no change", "least_change_taken_as_resolved": "22%"}, "refractive index": {"bar": "missed, with an error in a change of 11%, against a bar of 3.5% and 22% for predicting no change", "least_change_taken_as_resolved": "13%"}, "mean bond length": {"bar": "missed, with an error in a change of 2.7% among films, against a bar of 2% and 22% for predicting no change", "least_change_taken_as_resolved": "4%"}, "mean coordination number": {"bar": "missed, with an error in a change of 13% (15% among films), against a bar of 10% and 69% for predicting no change", "least_change_taken_as_resolved": "17%"}}, "failed": {"Tauc gap, between like materials": "an error in a change of 29%, against a bar of 9% and 24% for predicting no change"}}, "atoms_in_the_cell": {"Ge": 39, "Se": 61}, "density_g_per_cm3": 4.303, "youngs_modulus_gpa": 15.781, "mean_coordination": 2.76, "mean_bond_length_angstrom": 2.406, "formation_energy_ev_per_atom": -0.178, "static_dielectric_constant": 11.381, "refractive_index": 2.729, "tauc_gap_ev": 1.356, "bulk_modulus_gpa": 13.646, "shear_modulus_gpa": 6.036, "electronic_dielectric_constant": 7.079, "hse06_gap_between_levels_at_gamma_ev": 0.734, "failures": [], "structure_from_the_learned_potential": {"cubic_cell_side_angstrom": 14.271, "positions_angstrom": {"Ge": [[5.076, 4.575, 3.0], [11.786, 2.581, 13.878], [10.343, 3.2, 6.416], [13.162, 2.985, 3.952], [7.164, 12.464, 11.971], [0.248, 4.445, 6.46], [13.438, 5.731, 13.405], [10.589, 13.559, 10.25], [10.959, 2.174, 2.854], [5.3, 9.474, 3.064], [14.248, 14.152, 1.694], [4.333, 7.381, 4.22], [2.674, 4.092, 9.095], [4.707, 9.857, 13.486], [9.072, 13.473, 4.133], [8.346, 2.428, 3.15], [3.183, 7.645, 7.992], [12.244, 6.363, 5.449], [0.958, 9.448, 5.442], [8.025, 8.847, 13.123], [3.029, 11.303, 7.418], [4.191, 13.887, 8.306], [8.085, 9.98, 4.403], [5.188, 6.285, 10.457], [0.642, 11.085, 2.369], [7.076, 1.029, 6.646], [9.463, 2.568, 9.475], [4.004, 12.826, 11.76], [10.213, 9.937, 10.371], [10.968, 9.723, 6.593], [6.454, 3.464, 11.577], [0.804, 2.872, 12.239], [5.294, 11.487, 1.082], [11.43, 7.937, 13.105], [8.746, 2.253, 11.839], [5.917, 2.253, 0.561], [13.31, 11.263, 8.464], [1.804, 3.305, 1.4], [1.636, 11.207, 13.69]], "Se": [[5.506, 5.455, 5.14], [1.942, 6.303, 9.567], [4.808, 3.741, 13.228], [7.594, 0.214, 2.554], [8.194, 13.259, 6.323], [1.34, 5.145, 12.714], [12.836, 4.241, 0.915], [5.262, 11.808, 8.053], [13.372, 6.196, 7.568], [0.868, 1.781, 3.282], [7.467, 8.287, 2.906], [9.602, 3.514, 13.665], [2.327, 7.275, 5.747], [12.04, 8.611, 4.741], [12.779, 2.359, 11.771], [1.907, 13.3, 8.094], [13.37, 7.807, 0.215], [4.636, 0.433, 10.49], [4.703, 1.02, 6.467], [2.86, 10.992, 5.134], [12.724, 12.652, 10.497], [10.351, 5.178, 4.853], [8.422, 8.471, 10.77], [9.041, 11.845, 9.583], [5.129, 10.767, 11.224], [1.666, 12.615, 11.8], [2.473, 3.743, 6.738], [5.925, 7.817, 13.468], [2.108, 9.604, 8.795], [9.896, 4.583, 8.426], [1.309, 2.369, 9.955], [7.603, 2.992, 5.411], [11.773, 8.976, 8.773], [5.187, 13.523, 13.693], [6.046, 11.017, 4.778], [9.781, 11.339, 3.392], [14.155, 5.3, 4.156], [8.691, 9.199, 6.604], [7.544, 5.458, 11.007], [8.076, 11.093, 13.854], [11.692, 10.119, 12.189], [11.712, 0.649, 1.028], [11.856, 6.062, 11.683], [1.038, 8.893, 2.992], [5.487, 7.476, 8.179], [2.691, 12.174, 1.374], [11.06, 0.454, 4.523], [3.673, 6.246, 2.144], [2.451, 9.035, 13.353], [11.668, 11.945, 6.699], [1.716, 1.508, 13.903], [13.814, 12.615, 3.701], [4.145, 2.422, 2.436], [13.722, 11.273, 0.275], [11.104, 1.028, 8.757], [7.402, 1.444, 8.947], [5.038, 3.922, 9.404], [13.139, 2.522, 6.361], [7.202, 4.205, 1.848], [9.539, 7.64, 0.21], [9.595, 0.043, 12.335]]}}, "structure_relaxed_by_dft": {"cubic_cell_side_angstrom": 14.345, "positions_angstrom": {"Ge": [[5.002, 4.66, 2.983], [11.933, 2.53, 13.937], [10.321, 3.213, 6.44], [13.156, 2.97, 3.904], [7.279, 12.588, 11.836], [0.187, 4.452, 6.475], [13.58, 5.721, 13.445], [10.668, 13.63, 10.324], [10.882, 2.266, 2.704], [5.219, 9.548, 2.933], [0.021, 14.195, 1.66], [4.298, 7.485, 4.262], [2.695, 4.11, 9.1], [4.942, 9.902, 13.543], [8.964, 13.614, 4.191], [8.292, 2.501, 3.346], [3.122, 7.676, 8.034], [12.263, 6.388, 5.47], [0.844, 9.486, 5.586], [8.215, 8.815, 13.125], [2.994, 11.347, 7.523], [4.191, 13.945, 8.429], [8.022, 10.087, 4.353], [5.208, 6.307, 10.453], [0.612, 11.177, 2.463], [7.069, 1.074, 6.787], [9.487, 2.572, 9.551], [4.098, 12.828, 11.89], [10.384, 9.975, 10.385], [10.921, 9.754, 6.555], [6.466, 3.489, 11.614], [0.889, 2.87, 12.291], [6.034, 11.482, 0.844], [11.636, 8.008, 13.13], [8.798, 2.284, 11.932], [5.95, 2.323, 0.59], [13.3, 11.321, 8.37], [1.801, 3.3, 1.397], [1.78, 11.24, 13.949]], "Se": [[5.432, 5.491, 5.139], [1.922, 6.296, 9.62], [4.798, 3.726, 13.246], [7.331, 0.282, 2.813], [8.22, 13.389, 6.439], [1.425, 5.143, 12.784], [12.924, 4.262, 0.881], [5.254, 11.881, 8.052], [13.411, 6.221, 7.592], [0.823, 1.747, 3.229], [7.465, 8.429, 2.791], [9.725, 3.462, 13.787], [2.26, 7.314, 5.813], [12.053, 8.645, 4.736], [12.92, 2.445, 11.804], [1.907, 13.353, 8.248], [13.577, 7.818, 0.162], [4.674, 0.39, 10.63], [4.688, 1.08, 6.653], [2.765, 11.016, 5.25], [12.809, 12.694, 10.445], [10.313, 5.256, 4.935], [8.681, 8.401, 10.804], [9.121, 11.876, 9.671], [5.232, 10.797, 11.253], [1.774, 12.607, 12.012], [2.42, 3.729, 6.758], [6.114, 7.812, 13.478], [2.085, 9.641, 8.91], [9.987, 4.572, 8.51], [1.39, 2.36, 10.003], [7.526, 3.102, 5.672], [11.855, 9.007, 8.701], [5.335, 13.523, 13.822], [5.97, 11.106, 4.684], [9.735, 11.494, 3.443], [14.175, 5.345, 4.197], [8.628, 9.299, 6.576], [7.577, 5.462, 11.043], [8.258, 11.155, 13.731], [11.903, 10.185, 12.172], [11.905, 0.591, 0.983], [11.982, 6.089, 11.733], [0.949, 8.969, 3.12], [5.438, 7.522, 8.184], [2.694, 12.195, 1.587], [10.948, 0.545, 4.457], [3.591, 6.345, 2.166], [2.698, 9.09, 13.564], [11.599, 11.995, 6.691], [1.754, 1.49, 13.972], [13.683, 12.713, 3.643], [4.119, 2.464, 2.407], [13.878, 11.184, 0.288], [11.162, 1.044, 8.861], [7.45, 1.358, 9.112], [5.073, 3.939, 9.393], [13.131, 2.554, 6.371], [7.142, 4.269, 1.899], [9.765, 7.783, 0.226], [9.638, 0.039, 12.399]]}}, "run_times": ["melt and quench on a learned NEP in LAMMPS, and an anneal on PET-MAD-S 1.6, 6 runs (100 atoms): 710 to 750 s each on 4 vCPUs (Intel Xeon).", "r²SCAN+rVV10 relaxation in VASP, 6 runs (100 atoms): 349 to 3,459 s each on 16 vCPUs (AMD EPYC, Intel Xeon).", "r²SCAN response to a field in VASP, 4 runs (100 atoms): 1,932 to 2,663 s each on 16 vCPUs (AMD EPYC).", "r²SCAN+rVV10 force constants in VASP, 4 runs (100 atoms): 472 to 861 s each on 16 vCPUs (AMD EPYC, Intel Xeon).", "r²SCAN+rVV10 elastic constants in VASP, 6 runs (100 atoms): 705 to 1,176 s each on 16 vCPUs (AMD EPYC, Intel Xeon).", "HSE06 levels in VASP, 4 runs (100 atoms): 139 to 193 s each on 16 vCPUs (AMD EPYC, Intel Xeon).", "r²SCAN optical spectrum in VASP, 4 runs (100 atoms): 333 to 849 s each on 16 vCPUs (AMD EPYC, Intel Xeon)."]}